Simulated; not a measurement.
{"formula": "Na2NiHfO4", "space_group": "P2/m", "property": "magnetic ground state among collinear orders", "method": {"name": "r²SCAN+U (U = 2.4 eV on Ni)", "program": "dft", "known_error": "On oxides and halides with a U in our tests, it told rightly whether a magnet has a net moment or is an antiferromagnet in 158 of 184, missed measured ordered moments by 0.3 μB on average, and gave an order to 10 of 11 that really have none. Its competing phases and elements may have used any of our builds. Put on one zero, their energies agreed within 0.13 meV per atom in nine of ten, but about one magnetic run in fifty ended in another state."}, "notes": ["The moments are spins alone, and a site's is that within a sphere whose radius is about 0.4 of its atom's shortest bond.", "A label such as O1 counts that element's sites, in the structure's order.", "The values with spin–orbit coupling rest on a further run, with no atom moved and the spins started along c. All the others leave it out.", "In our tests on oxides of divalent Mn or Ni, the gap in r²SCAN with a U was mostly too narrow, by up to 1.8 eV."], "caution": "Some of these results are doubtful; see the notes after them.", "values": {"magnetic_order": "antiferromagnetic", "kind_of_order_is_decided_in_this_method": true, "net_moment_μB_per_formula_unit": 0.0, "site_moments_μB": {"Ni": [1.7, -1.7], "O1": [0.08, -0.08], "O2": [0.04, -0.04]}, "with_spin_orbit": {"sizes_of_spin_moments_μB": {"Ni": 1.69}}, "without_it_on_the_same_k_points": {"sizes_of_spin_moments_μB": {"Ni": 1.7}}, "list_of_orders": [{"order": "the ground state's order (spins opposed in none of the Ni–Ni pairs at 3.15 Å, all at 5.32 Å and none at 5.71 Å)", "energy_meV_per_magnetic_atom": -2.5}, {"order": "spins opposed in none of the Ni–Ni pairs at 3.15 Å, all at 5.32 Å and all at 5.71 Å", "energy_meV_per_magnetic_atom": -2.4}, {"order": "spins opposed in none of the Ni–Ni pairs at 3.15 Å, none at 5.32 Å and all at 5.71 Å", "energy_meV_per_magnetic_atom": -0.3}, {"order": "parallel spins", "energy_meV_per_magnetic_atom": 0}, {"order": "spins opposed in all of the Ni–Ni pairs at 3.15 Å, none at 5.32 Å and none at 5.71 Å", "energy_meV_per_magnetic_atom": 2.0}]}, "structure": {"cell": {"a": 5.322, "b": 3.15, "c": 5.709, "beta": 108.62}, "sites": [["Na", "1a", 0, 0, 0], ["Na", "1e", 0.5, 0.5, 0], ["Ni", "1f", 0, 0.5, 0.5], ["Hf", "1g", 0.5, 0, 0.5], ["O", "2m", 0.2408, 0, 0.7046], ["O", "2n", 0.2744, 0.5, 0.2889]], "relaxed_in": "r²SCAN+U (U = 2.4 eV on Ni)", "starting_structure": "a calculated one from the Alexandria database"}, "ground_state": {"method": "r²SCAN+U", "program": "dft", "energy_above_hull_meV_per_atom": 40}, "notes_on_the_results": {"notes": ["By their coarse meshes of k-points, the list's energies can be several meV off.", "Spins are parallel out to 3.15 Å, and opposed in all of the Ni–Ni pairs at 5.32 Å and in none at 5.71 Å. The spins form alternating (100) layers, 5.0 Å apart.", "This is the lowest state found from ten collinear starts. The list's distances and energies, per Ni, are from rougher runs with fewer k-points, on the structure relaxed from parallel spins. With the full k-points, and relaxed only where that promised a gain, this state lies 2.5 meV per Ni below parallel spins. Relaxing this order promised next to no gain, so its structure is the one to which the parallel start relaxed. The list leaves out further states, from +0.4 up."]}}